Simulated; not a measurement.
{"formula": "CsBiGeS4", "space_group": "P2_1/c", "property": "the gap in a hybrid made for molecules, with unscreened exchange at long range", "method": {"name": "a long-range corrected hybrid, starting from the crystal as relaxed in r²SCAN+rVV10", "program": "dft", "settings": {"hybrid": "CAM-B3LYP"}, "run_in": "CAM-B3LYP", "as_run": ["The DFT code calculated the crystal as relaxed in r²SCAN+rVV10, with no atom moved, in CAM-B3LYP, which has 19% exact exchange at short range and 65% at long range, with parameters fitted to molecules."], "in_general": "CAM-B3LYP (Yanai et al., 2004) and LC-ωPBE (Vydrov and Scuseria, 2006) lack a crystal's screening. Spin–orbit coupling and zero-point motion are left out. Allowing for those, in our tests CAM-B3LYP's gaps were 1 to 3 eV too wide in semiconductors and main-group oxides, and LC-ωPBE's 4 to 5, reaching 5 and 7 with partly filled d shells. CAM-B3LYP was within about 1 eV in alkali halides and alkaline-earth fluorides. The DFT code gives the levels and the moments. Our own scripts find the band edges, taking levels between the k-mesh's points from a like hybrid of shorter range.", "caveats": ["Spin–orbit coupling, which is left out, may narrow this gap. In our tests on 266 insulators with bismuth, pooled over methods from PBE and r²SCAN to hybrids and G₀W₀, it took 0.45 eV off the gap in the median, and up to 1.7."]}, "notes": ["The DFT code calculated the crystal as relaxed in r²SCAN+rVV10, with no atom moved, in CAM-B3LYP, which has 19% exact exchange at short range and 65% at long range, with parameters fitted to molecules."], "structure": {"cell": {"a": 6.543, "b": 6.847, "c": 18.995, "beta": 111.41}, "sites": [["Cs", "4e", 0.2103, 0.2523, 0.4667], ["Bi", "4e", 0.3166, 0.7054, 0.2766], ["Ge", "4e", 0.1228, 0.2267, 0.6621], ["S", "4e", 0.1471, 0.1689, 0.7806], ["S", "4e", 0.2267, 0.7547, 0.4096], ["S", "4e", 0.3127, 0.5157, 0.1402], ["S", "4e", 0.3007, 0.008, 0.1496]], "relaxed_in": "r²SCAN+rVV10", "starting_structure": "a measured one from the Crystallography Open Database"}, "values": {"band_gap_by_CAM-B3LYP_in_eV": 5.13}, "notes_on_the_results": {"notes": ["Band gap (CAM-B3LYP): 5.13 eV, indirect, from a point near k = (0.21, 0.17, 0.25) to the zone-boundary point k = (0.5, 0, −1). The least direct gap is 5.36 eV, at the zone-boundary point k = (0.5, 0, −1). Spin–orbit coupling, which is left out, may narrow this gap. In our tests on 266 insulators with bismuth, pooled over methods from PBE and r²SCAN to hybrids and G₀W₀, it took 0.45 eV off the gap in the median, and up to 1.7. r²SCAN+rVV10's own gap is 2.11 eV, and its least direct gap is 2.24 eV. Here k is in the reciprocal axes of the conventional cell."]}, "run_times": {"this_calculation": ["CAM-B3LYP single point (28 atoms, 12 k-points): 89 s on 32 vCPUs (AMD EPYC).", "The DFT code, double-range-separated hybrid single point with band energies (28 atoms, 12 k-points, bands at 7 k-points): 5.7 min on 32 vCPUs (Intel Xeon).", "Together these used 3.8 vCPU-hours."]}}